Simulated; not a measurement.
{"formula": "Ca3RhIn3Sn2", "space_group": "P-62m", "property": "relaxed structure and formation energy", "method": {"name": "r²SCAN", "program": "dft", "known_error": "On alloys and other crystals with few anions or none in our tests, it missed measured formation enthalpies by 0.05 eV per atom and volumes by 1.5% on average. Its competing phases and elements may have used any of our builds. Put on one zero, their energies agreed within 0.13 meV per atom in nine of ten, but about one magnetic run in fifty ended in another state."}, "notes": ["A learned potential took the relaxation's first steps, and DFT finished it. No distortion of lower symmetry was looked for, except any that an order of spins or orbitals brings, so the crystal may be unstable against one.", "The values with spin–orbit coupling rest on a further run, with no atom moved. All the others leave it out.", "The hull is built from a list of measured and predicted phases of these elements, in the same method. Most of those were relaxed by a learned potential and then loosely by DFT, which in a few left the potential's cell as it was.", "In our tests the cohesive energies of 22 transition metals missed by 0.4 eV per atom on average, and a compound carries its elements' errors in proportion.", "The states at the Fermi level are averaged over about 0.1 eV.", "The formation energy is relative to fcc Ca, fcc Rh, tetragonal In and grey Sn.", "Our list of phases has no other structure of this formula, so none was compared.", "r²SCAN puts grey tin, the reference for Sn, about 0.1 eV per atom too far below white tin, the metal (against the real difference in Mehl et al., arXiv:2010.07168). So a metal's formation energy can be about 0.1 eV too high for each Sn atom, as our fit to measured intermetallics also finds, with a wide scatter. That changes its energy above the hull only where elemental Sn is a competing phase."], "values": {"formation_energy_eV_per_atom": -0.634, "energy_above_hull_meV_per_atom": 30, "cohesive_energy_eV_per_atom": 3.46, "band_gap_eV": 0.0, "states_at_fermi_level_per_eV_per_atom": 0.63, "unenhanced_sommerfeld_coefficient_mJ_per_K2_per_mol_of_atoms": 1.48, "density_g_per_cm3": 5.92, "volume_Å3_per_atom": 25.07, "magnetic_order": "none", "formation_energy_with_spin_orbit_eV_per_atom": -0.637, "band_gap_with_spin_orbit_eV": 0.0, "states_at_fermi_level_with_spin_orbit_per_eV_per_atom": 0.63, "dimensions_of_bonding": 3, "is_polar": false, "nearest_neighbours_Å": {"Rh–In": 2.87, "In–Sn": 2.99, "Ca–Rh": 3.04}, "neighbours": {"Ca": "1 Rh at 3.04 Å, 4 Sn at 3.24 Å and 6 In (4 at 3.48 and 2 at 3.59 Å)", "Rh": "6 In at 2.87 Å and 3 Ca at 3.04 Å", "In": "2 Rh at 2.87 Å, 2 Sn at 2.99 Å, 2 In at 3.06 Å and 6 Ca (4 at 3.48 and 2 at 3.59 Å)", "Sn": "3 In at 2.99 Å and 6 Ca at 3.24 Å"}, "lowest_mixture_of_other_formulas": [{"formula": "CaIn2", "space_group": "P6_3/mmc", "share_of_atoms": 0.333, "formation_energy_eV_per_atom": -0.594, "structure_is_from": "the Materials Project"}, {"formula": "CaSn", "space_group": "Cmcm", "share_of_atoms": 0.222, "formation_energy_eV_per_atom": -0.75, "structure_is_from": "the Materials Project"}, {"formula": "Ca2Rh2In3Sn", "space_group": "Cm", "share_of_atoms": 0.222, "formation_energy_eV_per_atom": -0.653, "structure_is_from": "OQMD"}, {"formula": "Ca2Rh2InSn3", "space_group": "Cm", "share_of_atoms": 0.222, "formation_energy_eV_per_atom": -0.692, "structure_is_from": "OQMD"}], "energy_above_that_mixture_meV_per_atom": 30}, "structure": {"cell": {"a": 7.595, "c": 4.517}, "sites": [["Ca", "3f", 0.4003, 0, 0], ["Rh", "1a", 0, 0, 0], ["In", "3g", 0.7677, 0, 0.5], ["Sn", "2d", "1/3", "2/3", 0.5]], "relaxed_in": "r²SCAN", "before_relaxation": {"source": "a calculated one from the Alexandria database", "space_group": "P-62m", "cell": {"a": 7.646, "c": 4.537}, "sites": [["Ca", "3f", 0.4006, 0, 0], ["Rh", "1a", 0, 0, 0], ["In", "3g", 0.7668, 0, 0.5], ["Sn", "2d", "1/3", "2/3", 0.5]]}}, "notes_on_the_results": {"notes": ["No moments survive from a start with parallel spins."]}, "run_times": {"relaxation_and_ground_state": ["The learned potential PET-MAD, first guess at the structure, which DFT may not use (9 atoms): 11 s on 4 vCPUs (Intel Xeon).", "r²SCAN single point, 4 runs (9 atoms): from 14 s (200 k-points, light settings) to 29 s (539 k-points) on 4 vCPUs (AMD EPYC), summing to 93 s.", "r²SCAN relaxation (9 atoms, 225 k-points, 5 steps): 29 s on 4 vCPUs (AMD EPYC).", "r²SCAN relaxation (9 atoms, 539 k-points, 5 steps): 19 s on 16 vCPUs (AMD EPYC).", "r²SCAN single point with band energies (9 atoms, 243 k-points, bands at 116 k-points): 16 s on 16 vCPUs (AMD EPYC).", "r²SCAN single point with density of states (9 atoms, 112 k-points, 896-point k-mesh for the density of states): 30 s on 4 vCPUs (AMD EPYC).", "r²SCAN+SOC single point with density of states (9 atoms, 112 k-points, 896-point k-mesh for the density of states): 33 s on 16 vCPUs (AMD EPYC).", "Together these used 29 vCPU-minutes."]}}